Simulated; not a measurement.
{"formula": "PaRu3Ga2", "space_group": "P-3m1", "property": "electric field gradients and quadrupole couplings", "method": {"name": "r²SCAN", "program": "dft", "known_error": "In our tests on 74 crystals, 83 quadrupole couplings of various elements lay typically 10% from the measured ones, and within 25% four times in five, though small ones can be far off."}, "notes": ["The gradients are for atoms at rest. Vzz is the tensor's principal value of largest size. A coupling is the size of eQVzz/h, for the isotope's tabulated quadrupole moment Q (Stone, IAEA, INDC(NDS)-0833, 2021). A site's number counts its element's sites in the structure's order.", "Spin–orbit coupling is left out, which can move the gradients at and beside Pa. In our tests it moved some heavy elements' by next to nothing, and Bi's in Bi₂Se₃ by over half.", "The remaining notes are on the crystal's structure and ground state.", "Few compounds of Pa have been made, so a missing competing phase is likelier than usual.", "DFT can miss strong correlation in the 5f bands of protactinium, so the real states at the Fermi level may be quite different."], "caution": "Some of these results are doubtful; see the notes after them.", "values": {"sites": {"Pa": {"Vzz_1e21_V_per_m2": null}, "Ru1": {"Vzz_1e21_V_per_m2": 14.7, "asymmetry": 0.0, "isotope": "101Ru", "quadrupole_coupling_size_MHz": 163, "highest_NQR_line_MHz": 48.9}, "Ru2": {"Vzz_1e21_V_per_m2": -0.22, "asymmetry": 0.0, "isotope": "101Ru", "quadrupole_coupling_size_MHz": 2.44, "highest_NQR_line_MHz": 0.731}, "Ga": {"Vzz_1e21_V_per_m2": -1.66, "asymmetry": 0.0, "Vzz_axis": "along c (towards a neighbouring Ru)", "isotope": "69Ga", "quadrupole_coupling_size_MHz": 6.85, "highest_NQR_line_MHz": 3.43}}}, "structure": {"cell": {"a": 4.519, "c": 5.338}, "sites": [["Pa", "1a", 0, 0, 0], ["Ru", "1b", 0, 0, 0.5], ["Ru", "2d", "1/3", "2/3", 0.1957], ["Ga", "2d", "1/3", "2/3", 0.6718]], "relaxed_in": "r²SCAN", "starting_structure": "a calculated one from the Open Quantum Materials Database"}, "ground_state": {"method": "r²SCAN", "program": "dft", "energy_above_hull_meV_per_atom": 19, "magnetic_order": "none"}, "notes_on_the_results": {"notes": ["In 10²¹ V/m², Vzz comes out as +32.0 (asymmetry 0.00) at Pa. That isn't given as a value, since the f shell may be partly filled, and this calculation can't be relied on for which of its orbitals are filled.", "By Löwdin's projections, Ga's p orbital along the axis of Vzz holds 0.71 electrons, and the two across it 0.69 each on average. These counts move charge from anions to cations, so they compare only between sites with like neighbours, and to about 0.03 electron. In our tests an imbalance of under 0.2 electron followed the gradient poorly.", "At Ru1 and Ru2, a coarser mesh of k-points may change the gradient by up to a quarter, or by 0.04 × 10²¹ V/m² where it is small."]}, "run_times": {"this_property": ["r²SCAN single point with electric field gradients (6 atoms, 4,500 k-points): 28 s on 16 vCPUs (Intel Xeon).", "r²SCAN single point with electric field gradients (6 atoms, 2,304 k-points): 36 s on 4 vCPUs (Intel Xeon).", "r²SCAN single point (6 atoms, 972 k-points): 25 s on 4 vCPUs (Intel Xeon).", "Together these used 12 vCPU-minutes."]}}